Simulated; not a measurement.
{"formula": "Ba2SiN2", "space_group": "Cmce", "property": "Seebeck coefficient against doping and temperature", "of": {"carriers": "holes"}, "method": {"name": "Boltzmann equation at a constant relaxation time, on r²SCAN's bands with spin–orbit coupling", "program": "The DFT code and BoltzTraP2 26.3.1", "known_error": "In our tests on six undoped semimetals at 300 K, it had the wrong sign in four, and missed the measured coefficients by 9 to 177 μV/K. In later tests with the DFT code on ScAs and WSi₂, whose bands overlap by over 1 eV, it had the right signs, and missed their small coefficients by up to 7 μV/K. In our tests on 18 doped crystals with gaps under 1 eV in r²SCAN, it missed 76 measured coefficients by 24 μV/K in the median, and nine in ten by under 100."}, "notes": ["BoltzTraP2 interpolated the bands from 601 k-points that symmetry leaves distinct, and misses further points near the edges by about 4 meV.", "Each mass is that of one parabolic band with as many holes and the same conductivity or Seebeck coefficient. Those are of the holes alone, and count the undoped crystal's own among them.", "While one sign of carrier conducts, the coefficient depends on how the relaxation time changes with energy, and not on its length. The second set of values has scattering in proportion to the density of states, which in doped crystals missed measurements by more, nearly always falling short, and sometimes had the wrong sign. Among undoped semimetals it had the measured sign in CoSi, NbP, NbAs, TaAs and ScAs, but on r²SCAN's bands not in Fe₂VAl.", "Doping only moves the Fermi level in the static crystal's bands, which is crude at 10²¹ per cm³. Phonon drag and polarons are left out, and whether the crystal can be so doped or so heated isn't calculated."], "caution": "Some of these results are doubtful; see the notes after them.", "values": {"net_doping_per_cm3": [1e+18, 1e+19, 1e+20, 1e+21], "seebeck_coefficient_microvolt_per_K": {"300 K": [3, 12, 72, 11], "600 K": [-4, -1, 25, 27], "900 K": [-9, -8, 6, 34]}, "seebeck_coefficient_with_scattering_by_density_of_states_microvolt_per_K": {"300 K": [7, 9, 36, -2], "600 K": [23, 25, 38, 7], "900 K": [15, 16, 23, 12]}, "seebeck_coefficient_by_axis_microvolt_per_K": {"a": {"300 K": [6, 16, 78, 11], "600 K": [-5, -2, 26, 27], "900 K": [-12, -10, 4, 35]}, "b": {"300 K": [-47, -45, -4, 19], "600 K": [-23, -21, -5, 31], "900 K": [-7, -6, 2, 32]}, "c": {"300 K": [6, 15, 63, 12], "600 K": [5, 7, 27, 24], "900 K": [6, 7, 17, 26]}}, "conductivity_over_relaxation_time_1e18_per_ohm_m_s": {"300 K": [11, 11, 14, 45], "600 K": [20, 20, 21, 43], "900 K": [27, 27, 28, 41]}, "conductivity_over_relaxation_time_by_axis_1e18_per_ohm_m_s": {"a": {"300 K": [25, 25, 32, 110], "600 K": [49, 49, 51, 110], "900 K": [67, 67, 67, 100]}, "b": {"300 K": [2.0, 2.0, 1.8, 5.0], "600 K": [2.6, 2.6, 2.5, 4.6], "900 K": [3.1, 3.1, 3.1, 4.3]}, "c": {"300 K": [5.8, 5.8, 7.3, 20], "600 K": [9.7, 9.7, 10, 19], "900 K": [12, 12, 12, 18]}}, "undoped_seebeck_coefficient_microvolt_per_K": {"300 K": 2, "600 K": -5, "900 K": -9}, "undoped_seebeck_coefficient_with_scattering_by_density_of_states_microvolt_per_K": {"300 K": 7, "600 K": 23, "900 K": 15}, "undoped_seebeck_coefficient_by_axis_microvolt_per_K": {"a": {"300 K": 5, "600 K": -5, "900 K": -12}, "b": {"300 K": -48, "600 K": -23, "900 K": -7}, "c": {"300 K": 5, "600 K": 5, "900 K": 6}}, "undoped_conductivity_over_relaxation_time_1e18_per_ohm_m_s": {"300 K": 11, "600 K": 20, "900 K": 27}, "undoped_conductivity_over_relaxation_time_by_axis_1e18_per_ohm_m_s": {"a": {"300 K": 25, "600 K": 49, "900 K": 67}, "b": {"300 K": 2.0, "600 K": 2.6, "900 K": 3.1}, "c": {"300 K": 5.8, "600 K": 9.7, "900 K": 12}}, "undoped_carriers_of_each_sign_per_cm3": {"300 K": 4.9e+19, "600 K": 1.4e+20, "900 K": 2.4e+20}, "fermi_level_below_the_valence_band_top_eV": {"300 K": [0.02, 0.02, 0.05, 0.25], "600 K": [0.02, 0.02, 0.05, 0.25], "900 K": [0.03, 0.03, 0.05, 0.24]}, "conductivity_mass_in_electron_masses": {"300 K": [0.26, 0.26, 0.29, 0.62], "600 K": [0.37, 0.38, 0.39, 0.66], "900 K": [0.48, 0.48, 0.49, 0.73]}, "seebeck_mass_in_electron_masses": {"300 K": [1.3, 1.3, 1.3, 0.38], "600 K": [1.1, 1.1, 1.0, 0.49], "900 K": [0.89, 0.88, 0.86, 0.54]}, "highest_power_factor_over_relaxation_time_1e10_W_per_m_K2_s": {"300 K": 11, "600 K": 8.8, "900 K": 6.0}, "doping_at_that_power_factor_per_cm3": {"300 K": 2e+20, "600 K": 4e+20, "900 K": 7e+20}, "seebeck_coefficient_at_that_power_factor_microvolt_per_K": {"300 K": 76, "600 K": 55, "900 K": 41}, "overlap_of_these_bands_eV": 0.08}, "structure": {"cell": {"a": 5.867, "b": 11.624, "c": 12.768}, "sites": [["Ba", "8f", 0, 0.0541, 0.1421], ["Ba", "8f", 0, 0.1424, 0.5754], ["Si", "8f", 0, 0.2357, 0.3374], ["N", "8f", 0, 0.0904, 0.3623], ["N", "8f", 0, 0.1671, 0.9374]], "relaxed_in": "r²SCAN", "starting_structure": "a guess, made by putting other elements into a known structure and scaling its cell"}, "ground_state": {"method": "r²SCAN", "program": "dft", "energy_above_hull_meV_per_atom": 201, "magnetic_order": "none"}, "notes_on_the_results": {"notes": ["The undoped crystal's own electrons and holes change the coefficient by 10 μV/K or more up to 10²⁰ per cm³ at 300 K, up to 10²⁰ at 600 K and up to 10²¹ at 900 K, and the second set's often at heavier doping and lower temperature too. Those values, of which some even have their sign reversed, hang on the overlap, and on giving electrons and holes the same relaxation time. r²SCAN can close a real gap.", "The bands have an overlap of 0.08 eV, against an overlap of 0.08 eV without spin–orbit coupling. A narrow gap or an overlap can change much with the method, and these results with it.", "Within 0.3 eV of their top, the valence bands have maxima at a point near k = (0, 0.14, 0.42) (4 valleys), at a point near k = (0, 0.25, 0.42) (4 valleys) and at a point near k = (0, 0.94, 0.33) (2 valleys, 0.01 eV lower). Here k is in the reciprocal axes of the conventional cell. Valleys with a barrier of under 15 meV between them count as one.", "If the real crystal has a gap, even HSE06 may leave it too narrow or closed, since the structure was relaxed without one, which can move the bonds that set it.", "The undoped values hang on the overlap, and the coefficient above all on the assumption that electrons and holes have the same relaxation time. At 600 and 900 K the two sets disagree even in its sign, so the bands alone don't settle it.", "The values without an axis are for grains of all orientations side by side. It can conduct under 5% as well along b as it does at best, so the coefficient there is of little use, and a few carriers of the other sign can set it.", "The highest power factor is sought among the dopings of 10¹⁷ to 10²¹ per cm³ that give the coefficient the carriers' own sign, and leave the Fermi level within 0.5 eV of the overlap. At 300, 600 and 900 K its coefficient is under 100 μV/K in size, so the carriers' own conduction of heat would leave a poor thermoelectric.", "The remaining notes are on the crystal's structure and ground state.", "The ground state's bands, in r²SCAN, touch or overlap only slightly, and that functional can close a real gap."]}, "run_times": {"this_property": ["r²SCAN+SOC single point with band energies, 4 runs (20 atoms, 144 k-points): from 20 s (bands at 28 k-points) to 3.1 min (bands at 252 k-points) on 16 vCPUs, summing to 8.3 min.", "BoltzTraP2, band interpolation and Boltzmann transport (20 atoms, 11 bands, 601 irreducible k-points): 13 s on 4 vCPUs (AMD EPYC).", "BoltzTraP2, band interpolation and search for valleys (20 atoms, 11 bands, 601 irreducible k-points): 10 s on 4 vCPUs (AMD EPYC).", "Together these used 2.2 vCPU-hours."]}}